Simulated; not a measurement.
{"formula": "Sr2BiInSe5", "space_group": "Cmc2_1", "property": "spin–orbit splittings at the band edges", "method": {"name": "r²SCAN with spin–orbit coupling", "program": "dft", "known_error": "In our tests on 11 semiconductors with no atom heavier than tellurium, r²SCAN's split-off energies were typically 5% under the measured ones (in Carrier and Wei, arXiv:cond-mat/0403409), while its gaps are usually too narrow, and its spin splittings have had only one test against measurement (Sakano et al., arXiv:1205.3005)."}, "notes": ["The bands, and so the gap, were made self-consistent with spin–orbit coupling, with no atom moved.", "Coordinates of k are in the reciprocal axes of the conventional cell.", "The remaining notes are on the crystal's structure and ground state.", "With spin–orbit coupling a gap in r²SCAN+rVV10 is usually too narrow, so it needn't be nearer the real one than the gap without."], "caution": "The crystal's structure or ground state is in some doubt; see the notes after the results.", "structure": {"cell": {"a": 4.209, "b": 18.587, "c": 12.927}, "sites": [["Sr", "4a", 0, 0.1114, 0], ["Sr", "4a", 0, 0.1281, 0.3684], ["Bi", "4a", 0, 0.216, 0.6588], ["In", "4a", 0, 0.4441, 0.2399], ["Se", "4a", 0, 0.045, 0.6226], ["Se", "4a", 0, 0.282, 0.0065], ["Se", "4a", 0, 0.3128, 0.3222], ["Se", "4a", 0, 0.3627, 0.6812], ["Se", "4a", 0, 0.494, 0.9143]], "relaxed_in": "r²SCAN+rVV10", "starting_structure": "a calculated one from the Alexandria database"}, "values": {"r²SCAN_gap_without_the_coupling_eV": 1.48, "r²SCAN_gap_with_the_coupling_eV": 1.33, "valence_top_at": "near k = (0.24, 0.99, 0)", "conduction_bottom_at": "near k = (0, 0.08, 0)", "valence_spin_splitting_meV": 23, "conduction_spin_splitting_meV": 12, "conduction_spin_splitting_coefficient_α_eV_Å": 0.22}, "ground_state": {"method": "r²SCAN+rVV10", "program": "dft", "energy_above_hull_meV_per_atom": 0, "magnetic_order": "none"}, "notes_on_the_results": {"notes": ["Without the coupling, neither edge is a threefold level that lies clear of the other bands, so no split-off energy is given.", "Spins at the valence edge: the band's two branches lie 23 meV apart. The edge is a valley away from the k-points at which time reversal makes them meet, so it has no linear coefficient. Of such points the band comes nearest to the edge at Γ, 200 meV lower, near which its branches part by 2αk, with α of 0.09 eV Å along [0 1 0], under 0.05 along [1 0 0], and next to nothing at right angles to both.", "Spins at the conduction edge: the band's two branches lie 12 meV apart. The edge lies 0.028 Å⁻¹ from Γ, where time reversal makes them meet, and 2.0 meV lower than the band there. Near Γ they part by 2αk, with a linear coefficient α of 0.22 eV Å across [0 0 1] and next to nothing along it. The spins turn the opposite way to k as k goes round the point, in Dresselhaus's pattern. Their component along any one axis makes up at most 75% of their squared length, with each direction of k weighted by its splitting squared. But the spin–orbit field that splits the branches keeps less to one axis than the spins do, since they follow it more fully along some axes than along others. The field's share, which is the largest α² over the sum of α² along α's three principal axes, is 54%, and counts as the overall share. Rashba's pattern makes up 7% of the spins' squared length, with the same weights.", "The remaining notes are on the crystal's structure and ground state.", "Spin–orbit coupling narrows the gap in r²SCAN+rVV10 little, if at all. In our tests on such compounds of Pb, Bi or Po, that gap was typically 20 to 30% narrower than HSE06's, which may itself be too wide."]}, "run_times": {"this_property": ["r²SCAN single point, 2 runs (18 atoms): 26 s (20 k-points) and 58 s (80 k-points) on 4 vCPUs (AMD EPYC).", "r²SCAN single point with band energies (18 atoms, 20 k-points, bands at 48 k-points): 21 s on 16 vCPUs (AMD EPYC).", "r²SCAN single point with band energies (18 atoms, 20 k-points, bands at 10 k-points): 34 s on 4 vCPUs (AMD EPYC).", "r²SCAN+SOC single point with band energies (18 atoms, 20 k-points, with a search for the band edges over many further k-points): 2.6 min on 16 vCPUs (AMD EPYC).", "Together these used 55 vCPU-minutes."]}}